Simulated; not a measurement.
{"formula": "SrBi3O4I3", "space_group": "I4mm", "property": "refractive index and optical absorption", "method": {"name": "r²SCAN+rVV10 by independent particles, moved to HSE06's gap, without excitons, local fields, phonons or spin–orbit coupling", "program": "dft", "known_error": "In our test on PbTe, whose gap spin–orbit coupling nearly closes, this method falsely made it a solar cell of 28% efficiency."}, "notes": ["Local fields would lower the index and the absorption most for light polarised perpendicular to its layers. In our tests on four layered semiconductors, that index less the one within the layers was 0.2 to 0.6 too high, so a large birefringence may be half the real one, and a small one many times too small or of the wrong sign. If p, d or f levels of Bi and I form a band edge, spin–orbit coupling mixes them, which can brighten a weak or forbidden transition, though not one that parity forbids, and can shrink the spread between polarisations.", "The onsets share the error of HSE06's gap. In our tests on 56 compounds of Tl, Pb or Bi, HSE06 without spin–orbit coupling missed the measured gap by 0.5 eV on average, and was usually too wide.", "Coordinates of k are in the reciprocal axes of the conventional cell.", "The remaining notes are on the crystal's structure and ground state.", "The ground state's two gaps alone don't show whether spin–orbit coupling has inverted the bands.", "With spin–orbit coupling a gap in r²SCAN+rVV10 is usually too narrow, unless the bands are inverted, so it needn't be nearer the real one than the gap without."], "caution": "Some of these results are doubtful; see the notes after them.", "values": {"refractive_index_at_long_wavelengths": 2.53, "electronic_permittivity": 6.41, "refractive_index_at_589_nm": 2.78, "refractive_index_at_589_nm_by_polarisation": {"across c": 2.82, "along c": 2.68}, "birefringence_at_long_wavelengths": 0.177, "birefringence_at_589_nm": 0.141, "abbe_number": null, "onset_of_direct_absorption_at_1_per_μm_eV": 2.16, "onset_above_band_gap_eV": 1.46, "onset_of_direct_absorption_at_10_per_μm_eV": 2.96, "direct_absorption_at_589_nm_per_μm": 0.61, "efficiency_of_an_ideal_solar_cell_0.5_μm_thick_by_direct_absorption_percent": 5.9}, "structure": {"cell": {"a": 4.02, "c": 31.905}, "sites": [["Sr", "2a", 0, 0, 0], ["Bi", "2a", 0, 0, 0.2799], ["Bi", "2a", 0, 0, 0.4253], ["Bi", "2a", 0, 0, 0.7042], ["O", "4b", 0, 0.5, 0.244], ["O", "4b", 0, 0.5, 0.4543], ["I", "2a", 0, 0, 0.1504], ["I", "2a", 0, 0, 0.5583], ["I", "2a", 0, 0, 0.8409]], "relaxed_in": "r²SCAN+rVV10", "starting_structure": "a calculated one from the Materials Project"}, "ground_state": {"method": "r²SCAN+rVV10", "program": "dft", "energy_above_hull_meV_per_atom": 49, "magnetic_order": "none"}, "notes_on_the_results": {"notes": ["Spin–orbit coupling takes much of HSE06's least direct gap, so this spectrum, which lacks it, may be far from the real one.", "Every transition is moved up by 0.41 eV, which makes the least direct gap 0.86 eV, as in HSE06. The band gap in HSE06 is 0.71 eV, and without phonons nothing is absorbed between the two.", "The transition across r²SCAN+rVV10's least direct gap, at the zone-boundary point k = (0, 0, 1), is weak: its Kane energy 2|p|²/m is 0.01 eV, as a mean over polarisations (0.02 across c and 0.00 along c). That is summed over the 2 transitions within about 0.03 eV of the lowest. The first transition at that point whose mean Kane energy is 1 eV or more lies 2.10 eV higher.", "Direct absorption that is under 1 per μm, but can still matter in a thick piece, begins at the least direct gap of 0.86 eV.", "Some polarisation reaches 1 per μm at 2.11 eV, and at 2.36 eV all of them do, a spread of 0.25 eV. By axis, it is first reached at 2.36 eV across c and 2.11 eV along c.", "Up to 8 eV, the mean ε₂, smoothed by 0.1 eV, has a peak of 9.8 at 5.1 eV.", "Light of 589 nm lies above the direct gap, so the index there is the real part of a complex one, which we haven't tested and which can change fast with the wavelength. The mean index rises by 0.2558 from 656 to 486 nm, for an Abbe number of 7.0, which doesn't count, since the crystal absorbs at or near those wavelengths.", "Sunlight (AM1.5G) offers 60.4 mA/cm² above the band gap of 0.71 eV, of which a film 500 nm thick on a mirror, with no reflection at its front, absorbs 16.2 by direct transitions. With only the radiative loss of a perfect absorber with that gap, a film's efficiency would be 5.9%.", "Spin–orbit coupling, which is left out, narrows the least direct gap by 0.49 eV, and may move the onsets by as much. The absorption at 589 nm could then be much stronger. A solar cell's efficiency could be far from this one.", "Spin–orbit coupling may invert these bands, which would make this spectrum's edge false.", "The remaining notes are on the crystal's structure and ground state.", "In r²SCAN+rVV10, a gap as narrow as this crystal's is often half the real one, or less."]}, "run_times": {"this_property": ["HSE06 single point with band energies (11 atoms, 81 k-points, bands at 2 k-points): 46 s on 16 vCPUs (Intel Xeon).", "r²SCAN+rVV10 single point with independent-particle optics (11 atoms, 144 k-points, 119 bands, k·p interpolation between the k-points): 2.3 min on 4 vCPUs (Intel Xeon).", "r²SCAN+rVV10 single point with independent-particle optics (11 atoms, 144 k-points, 1 k-point for the optics, 20 empty bands): 1.8 min on 4 vCPUs (Intel Xeon).", "Together these used 28 vCPU-minutes."]}}